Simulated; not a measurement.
{"formula": "MgCdMnTe3", "space_group": "P3m1", "property": "refractive index and optical absorption", "method": {"name": "r²SCAN+rVV10 by independent particles, moved to HSE06's gap, without excitons, local fields, phonons or spin–orbit coupling", "program": "dft", "known_error": "We have no test on magnets, and in our tests on 54 other crystals with direct gaps over 1.2 eV, it missed the refractive index measured below the gap by 3% on average."}, "notes": ["Spin–orbit coupling, which is left out, narrows the band gap by an estimated 0.18 eV, and may move the onsets by as much.", "The onsets share the error of HSE06's gap. In our tests on eight chalcogenides of divalent manganese, HSE06 missed the measured gap by 0.3 eV on average, and was about 1 eV too narrow in the one oxide.", "The remaining notes are on the crystal's structure and ground state.", "A non-collinear magnetic order, of which none was calculated, may be lower.", "Without a U, the gap in r²SCAN+rVV10 of a compound with moments on an open d shell can be several times too narrow.", "With spin–orbit coupling a gap in r²SCAN+rVV10 is usually too narrow, so it needn't be nearer the real one than the gap without.", "r²SCAN+rVV10 can choose the wrong magnetic order, or give one to a crystal that really has none."], "caution": "Some of these results are doubtful; see the notes after them.", "values": {"refractive_index_at_long_wavelengths": 2.48, "electronic_permittivity": 6.17, "refractive_index_at_589_nm": 2.72, "refractive_index_at_589_nm_by_polarisation": {"across c": 2.73, "along c": 2.7}, "birefringence_at_long_wavelengths": 0.016, "birefringence_at_589_nm": 0.04, "abbe_number": null, "onset_of_direct_absorption_at_1_per_μm_eV": 2.56, "onset_above_band_gap_eV": 0.07, "onset_of_direct_absorption_at_10_per_μm_eV": 3.06, "direct_absorption_at_589_nm_per_μm": 0, "efficiency_of_an_ideal_solar_cell_0.5_μm_thick_by_direct_absorption_percent": 11.4}, "structure": {"cell": {"a": 4.539, "c": 11.095}, "sites": [["Mg", "1a", 0, 0, 0], ["Cd", "1b", "1/3", "2/3", 0.342], ["Mn", "1c", "2/3", "1/3", 0.6702], ["Te", "1a", 0, 0, 0.251], ["Te", "1b", "1/3", "2/3", 0.5963], ["Te", "1c", "2/3", "1/3", 0.9163]], "relaxed_in": "r²SCAN+rVV10", "starting_structure": "a calculated one, made by putting other elements into a structure from the Materials Project or the Crystallography Open Database and relaxing it with the learned potential PET-OMat"}, "ground_state": {"method": "r²SCAN+rVV10", "program": "dft", "energy_above_hull_meV_per_atom": 17, "magnetic_order": "antiferromagnetic"}, "notes_on_the_results": {"notes": ["Every transition is moved up by 0.43 eV, which makes the least direct gap 2.48 eV, as in HSE06. That is also its band gap.", "The transition across r²SCAN+rVV10's least direct gap is allowed: its Kane energy 2|p|²/m is 3.05 eV, as a mean over polarisations (4.6 across c and 0.00 along c). Another strong transition lies only 0.10 eV higher, and isn't counted.", "Some polarisation reaches 1 per μm at 2.50 eV, and at 2.63 eV all of them do, a spread of 0.13 eV. By axis, it is first reached at 2.53 eV across c and 2.63 eV along c.", "Up to 9 eV, the mean ε₂, smoothed by 0.1 eV, has peaks of 8.3 at 4.2 eV and 11 at 5.6 eV.", "The mean index rises by 0.3044 from 656 to 486 nm, for an Abbe number of 5.7, which doesn't count, since the crystal absorbs at or near those wavelengths.", "Sunlight (AM1.5G) offers 6.4 mA/cm² above the band gap of 2.48 eV, of which a film 500 nm thick on a mirror, with no reflection at its front, absorbs 5.7. With only the radiative loss of a perfect absorber with that gap, a film's efficiency would be 11.4%.", "In a magnet one shift for all transitions is crude, and those within an ion's own shell, which colour many such crystals, are missing. Its magnetic order, with its orbitals, has less symmetry than the given structure, and so adds to any difference between polarisations. Domains, or warmth, would average that part out. If p, d or f levels of Te form a band edge, spin–orbit coupling mixes them, which can shrink the spread between polarisations.", "The order of its spins splits polarisations that the given structure makes alike, so the spread of the onsets is unsure, and the birefringence may owe something to that order.", "The remaining notes are on the crystal's structure and ground state.", "In its magnetic order, a distortion strains the crystal by up to 0.2%, which is averaged out in the structure that is given."]}, "run_times": {"this_property": ["HSE06 single point with band energies (12 atoms, 30 k-points, bands at 8 k-points, spin-polarised): 4.1 min on 16 vCPUs (Intel Xeon).", "PBEsol+U single point (12 atoms, 8 k-points, spin-polarised): 8 s on 4 vCPUs (AMD EPYC).", "HSE06 single point (12 atoms, 30 k-points, spin-polarised): 30 s on 16 vCPUs (AMD EPYC).", "r²SCAN+rVV10 single point with independent-particle optics (12 atoms, 96 k-points, 48-point k-mesh for the optics, 172 bands, k·p interpolation between the k-points, spin-polarised): 2.0 min on 16 vCPUs (Intel Xeon).", "r²SCAN+rVV10 single point with independent-particle optics (12 atoms, 96 k-points, 1 k-point for the optics, 34 empty bands, spin-polarised): 65 s on 16 vCPUs (Intel Xeon).", "Together these used 2.1 vCPU-hours."]}}